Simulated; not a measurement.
{"formula": "C3H7CdCl2NO2", "space_group": "Pna2_1", "property": "relaxed structure and formation energy", "method": {"name": "r²SCAN+rVV10", "program": "dft", "known_error": "On molecular and organic crystals with hydrogen in our tests, none with a Hubbard U, it put 14 formation energies 0.1 eV per atom below their measured enthalpies, and made volumes 5% too small, on average. Its competing phases and elements may have used any of our builds. Put on one zero, their energies agreed within 0.13 meV per atom in nine of ten, but about one magnetic run in fifty ended in another state."}, "notes": ["The hull is built from a list of measured and predicted phases of these elements, in the same method. Most of those were relaxed by a learned potential and then loosely by DFT, which in a few left the potential's cell as it was.", "The formation energy leaves out zero-point energy, which matters with so much hydrogen, and in our tests those of compounds rich in N–H bonds lay 0.06 to 0.19 eV per atom below their measured enthalpies.", "An organic compound can lie far above the hull and still keep, since its bonds change only over high barriers.", "The groups are judged by their atoms' distances, and leave out bonds to metals.", "A label such as H1 counts that element's sites, in the structure's order.", "The formation energy is relative to N₂ molecules, H₂ molecules, hcp Cd, graphite, O₂ molecules and Cl₂ molecules.", "Our list of phases has no other structure of this formula, so none was compared.", "The gap in r²SCAN+rVV10 is typically 20 to 30% too narrow, by our tests."], "values": {"formation_energy_eV_per_atom": -0.71, "energy_above_hull_meV_per_atom": 87, "cohesive_energy_eV_per_atom": 4.08, "band_gap_eV": 4.92, "gap_is_direct": true, "least_direct_gap_eV": 4.92, "density_g_per_cm3": 2.67, "volume_Å3_per_atom": 10.58, "magnetic_order": "none", "covalent_groups_of_non_metals_per_formula_unit": {"C3H7NO2": 1}, "dimensions_of_bonding": 1, "is_polar": true, "nearest_neighbours_Å": {"N–H": 1.03, "H–C": 1.09, "C–O": 1.25, "Cd–O": 2.33, "H–Cl": 2.46, "Cd–Cl": 2.58}, "neighbours": {"N": "3 H at 1.03 Å and 1 C at 1.49 Å", "H1, H3, H6 and H7": "1 C at 1.09 to 1.10 Å", "H2 and H4": "1 N at 1.03 Å, facing 1 O at 2.02 to 2.17 Å (N–H···O 144 to 162°)", "H5": "1 N at 1.03 Å, facing 1 O at 1.93 Å (N–H···O 130°)", "Cd": "3 O (1 at 2.33, 1 at 2.41 and 1 at 2.99 Å) and 4 Cl at 2.58 to 2.65 Å", "C1": "2 H at 1.09 and 1.10 Å (105° apart) and 2 C at 1.51 and 1.52 Å (C–C–C 115°)", "C2": "2 O at 1.25 and 1.28 Å (123° apart) and 1 C at 1.51 Å", "C3": "2 H at 1.09 Å (108° apart), 1 N at 1.49 Å and 1 C at 1.52 Å (N–C–C 113°)", "O1": "1 C at 1.25 Å and 2 Cd at 2.41 and 2.99 Å", "O2": "1 C at 1.28 Å and 1 Cd at 2.33 Å (C–O–Cd 110°)", "Cl1": "2 Cd at 2.58 and 2.63 Å (84° apart)", "Cl2": "1 H at 2.46 Å (bonded to another atom) and 2 Cd at 2.59 and 2.65 Å (Cd–Cl–Cd 84°)"}, "shortest_distances_of_other_pairs_Å": {"Cd–C": 3.01, "Cd–Cd": 3.49}, "lowest_mixture_of_other_formulas": [{"formula": "NH4Cl", "space_group": "P-43m", "share_of_atoms": 0.375, "formation_energy_eV_per_atom": -0.706, "structure_is_from": "the Materials Project"}, {"formula": "Cd(OH)Cl", "space_group": "P6_3mc", "share_of_atoms": 0.25, "formation_energy_eV_per_atom": -1.329, "structure_is_from": "the Materials Project"}, {"formula": "H2O", "space_group": "R-3", "share_of_atoms": 0.188, "formation_energy_eV_per_atom": -1.067, "structure_is_from": "the Materials Project"}, {"formula": "C", "share_of_atoms": 0.188}], "energy_above_that_mixture_meV_per_atom": 87}, "measured": ["Measured at an unlisted temperature: a = 6.939 Å, b = 12.945 Å and c = 7.971 Å (Acta Crystallographica E, 2002; COD 2201037). The relaxed volume is 5.4% smaller. In the measured cell, the relaxed fractional coordinates put every atom but H within 0.18 Å of its measured place, and every H within 0.39 Å. A measured place of H is often rough, above all where it was found with X-rays, which hardly see H and put it too near the atom that it is bonded to. One Cd atom's 2 nearest O in the measured crystal lie at a mean of 2.31 Å, and in the relaxed one the same atoms lie at a mean of 2.37 Å. Either the calculation or the measurement may be at fault, since published coordinates are often much less sure than the cell.", "Measured: volume 11.19 Å³/atom (293 K, diffraction)."], "structure": {"cell": {"a": 6.87, "b": 13.218, "c": 7.456}, "sites": [["N", "4a", 0.163, 0.0266, 0], ["H", "4a", 0.0398, 0.4025, 0.0733], ["H", "4a", 0.021, 0.0322, 0.9581], ["H", "4a", 0.0998, 0.3791, 0.8512], ["H", "4a", 0.1681, 0.0474, 0.1328], ["H", "4a", 0.2056, 0.9519, 0.9934], ["H", "4a", 0.231, 0.5667, 0.2488], ["H", "4a", 0.2415, 0.6674, 0.4042], ["Cd", "4a", 0.1759, 0.2257, 0.4244], ["C", "4a", 0.0103, 0.428, 0.9359], ["C", "4a", 0.0794, 0.5365, 0.9207], ["C", "4a", 0.2022, 0.5883, 0.3874], ["O", "4a", 0.0437, 0.3944, 0.4379], ["O", "4a", 0.2394, 0.0533, 0.3958], ["Cl", "4a", 0.0994, 0.8037, 0.6841], ["Cl", "4a", 0.0877, 0.8056, 0.166]], "relaxed_in": "r²SCAN+rVV10", "before_relaxation": {"source": "a measured one from the Crystallography Open Database", "space_group": "Pna2_1", "cell": {"a": 6.939, "b": 12.945, "c": 7.971}, "sites": [["N", "4a", 0.1682, 0.0377, 0], ["H", "4a", 0.0252, 0.3991, 0.0613], ["H", "4a", 0.0496, 0.0491, 0.9618], ["H", "4a", 0.0974, 0.385, 0.8767], ["H", "4a", 0.1784, 0.062, 0.104], ["H", "4a", 0.1918, 0.9701, 0.9999], ["H", "4a", 0.2043, 0.5648, 0.277], ["H", "4a", 0.2188, 0.664, 0.3893], ["Cd", "4a", 0.1711, 0.2285, 0.4414], ["C", "4a", 0.0127, 0.4254, 0.9476], ["C", "4a", 0.0803, 0.5371, 0.9456], ["C", "4a", 0.1908, 0.5906, 0.3907], ["O", "4a", 0.0442, 0.3964, 0.4536], ["O", "4a", 0.2478, 0.0585, 0.4088], ["Cl", "4a", 0.094, 0.8072, 0.7162], ["Cl", "4a", 0.0951, 0.8102, 0.164]]}}, "notes_on_the_results": {"notes": ["DFT reaches this structure both by itself and after a learned potential has taken the relaxation's first steps. No distortion of lower symmetry was looked for, except any that an order of spins or orbitals brings, so the crystal may be unstable against one.", "Its volume ends 5% smaller and its cell's c ends 6% shorter than in the measured structure from which it began. The calculation leaves out thermal and zero-point expansion.", "Through its 3 O and 4 Cl, Cd shares faces with 2 Cd. That count leaves out N and C.", "The strongest bonds, judged by their lengths, form chains, and the shortest contact between those is H–O at 2.02 Å. Between atoms other than H it is N–O at 3.02 Å.", "No moments survive from a start with parallel spins.", "The band gap is direct, at Γ."]}, "run_times": {"relaxation_and_ground_state": ["The learned potential PET-MAD, first guess at the structure, which DFT may not use (64 atoms): 36 s on 4 vCPUs (AMD EPYC).", "r²SCAN+rVV10 single point, 2 runs (64 atoms, 18 k-points, spin-polarised): 24 to 25 s each on 16 vCPUs (AMD EPYC).", "r²SCAN+rVV10 relaxation, 4 runs (64 atoms): from 23 s (8 k-points, 7 steps) to 42 s (18 k-points, 12 steps) on 16 vCPUs (AMD EPYC), summing to 2.0 min.", "r²SCAN+rVV10 single point with band energies, 2 runs (64 atoms, 18 k-points): 15 s (bands at 4 k-points) and 31 s (bands at 36 k-points) on 16 vCPUs (AMD EPYC).", "Together these used 59 vCPU-minutes."]}}